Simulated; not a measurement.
{"formula": "La3AlO", "space_group": "Pm-3m", "property": "surface energy and work function", "of": {"face": "(1 1 0)", "terminations": ["LaAlO, with 2 La at 1.77 Å beneath it as cut", "2 La, with LaAlO at 1.77 Å beneath it as cut"]}, "method": {"name": "r²SCAN+rVV10 on a slab", "program": "dft", "known_error": "In our r²SCAN tests, work functions were 0.2 eV too low on average and up to 0.7 (37 faces of 16 crystals), and five elements' mean surface energies within 21% of measurement; compounds' are untested."}, "notes": ["The surface stress is rough: in our test on one face of a metal, it went from 0.8 to 1.9 N/m with the mesh and the thickness.", "The cut breaks 16.8 La–Al (3.55 Å), 16.8 La–La (3.55 Å) and 5.6 La–O (2.51 Å) bonds per nm², for the two new faces together.", "The slab's two sides differ, so its energy and stress are their means, and any pair of numbers is in the order of the terminations.", "The slab is bare and stoichiometric. A learned potential (PET-OMat) chose its cut and starting positions, from which r²SCAN+rVV10 relaxed it, with its middle held. A reconstruction may have been missed, and no other thickness was tried."], "structure": {"cell": {"a": 5.018}, "sites": [["La", "3c", 0, 0.5, 0.5], ["Al", "1a", 0, 0, 0], ["O", "1b", 0.5, 0.5, 0.5]], "relaxed_in": "r²SCAN+rVV10", "starting_structure": "a calculated one from the Materials Project", "slab": {"atoms": 15, "thickness_A": 10.6, "surface_cell": {"a": 5.02, "b": 7.1, "gamma": 90.0}}}, "values": {"mean_surface_energy_J_per_m2": 1.29, "work_function_eV": [2.64, 2.8], "mean_tensile_surface_stress_averaged_over_directions_N_per_m": 1.3, "outer_atoms_move_out_from_slab_middle_A": [{"Al": -0.39, "La": 0.2, "O": -0.11}, {"La": -0.08}]}, "ground_state": {"method": "r²SCAN+rVV10", "program": "dft", "energy_above_hull_meV_per_atom": 0, "magnetic_order": "none"}, "notes_on_the_results": {"notes": ["Another cut of this face gives 1.31 J/m²."]}, "run_times": {"this_property": ["The learned potential PET-OMat, first guess at the structure, which DFT may not use (5 atoms): 8 s on 4 vCPUs (AMD EPYC).", "The learned potential PET-OMat, screening and relaxations of candidate slabs, 3 runs (at most 96 atoms): from 39 s (1 face) to 2.1 min (7 faces) on 16 vCPUs, summing to 3.7 min.", "r²SCAN+rVV10 relaxation in a fixed cell (15 atoms, 64 k-points, cell with vacuum, 5 steps): 36 s on 4 vCPUs (AMD EPYC 9R45).", "r²SCAN+rVV10 relaxation in a fixed cell (40 atoms, 18 k-points, cell with vacuum, 5 steps): 44 s on 16 vCPUs (Intel Xeon 6975P-C).", "r²SCAN+rVV10 single point, 4 runs: from 17 s (5 atoms, 1,573 k-points) to 2.0 min (10 atoms, 920 k-points) on 4 vCPUs, summing to 3.8 min.", "r²SCAN+rVV10 single point (40 atoms, 40 k-points, cell with vacuum): 65 s on 16 vCPUs (AMD EPYC).", "r²SCAN+rVV10 relaxation in a fixed cell, 3 runs (cell with vacuum): from 27 s (20 atoms, 36 k-points, 4 steps) to 54 s (30 atoms, 24 k-points, 6 steps) on 16 vCPUs (AMD EPYC), summing to 1.9 min.", "r²SCAN+rVV10 single point, 3 runs (cell with vacuum): from 22 s (20 atoms, 64 k-points) to 50 s (30 atoms, 48 k-points) on 16 vCPUs (AMD EPYC), summing to 1.7 min.", "r²SCAN+rVV10 single point, 2 runs (5 atoms): 31 s (1,472 k-points) and 34 s (1,672 k-points) on 4 vCPUs (AMD EPYC).", "Together these used 2.8 vCPU-hours.", "These runs were for 5 cuts of its faces together."]}}